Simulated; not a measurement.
{"formula": "ZnS", "space_group": "P6_3mc", "property": "point defect", "of": {"defect": "N on S's site", "site": ["S", "2b", "1/3", "2/3", 0.8751]}, "method": {"name": "HSE06 supercell at one k-point, with the atoms held where r²SCAN left them after a search in PBEsol, and corrected for its size", "program": "VASP 6.6.1, with our DFT code for the band gap and the permittivities, and pydefect 0.10.1 for the correction", "known_error": "Only two deep acceptors' levels were checked, which were 0.06 and 0.13 eV deeper than measured."}, "notes": ["Only the nearest neighbours are listed, so longer bonds may be left out.", "The remaining notes are on the crystal's structure and ground state.", "The gap in r²SCAN is typically 20 to 30% too narrow, by our tests."], "caution": "Some of these results are doubtful; see the notes after them.", "values": {"host_band_gap_eV": 3.38, "stable_charges": [1, -1], "further_charges_may_be_stable": true, "transition_levels": [{"charges": "+1/-1", "above_valence_band_eV": 0.25, "below_conduction_band_eV": 3.13}]}, "structure": {"cell": {"a": 3.811, "c": 31.137}, "sites": [["Zn", "2a", 0, 0, 0], ["Zn", "2a", 0, 0, 0.2002], ["Zn", "2b", "1/3", "2/3", 0.1001], ["Zn", "2b", "1/3", "2/3", 0.4001], ["Zn", "2b", "1/3", "2/3", 0.8001], ["S", "2a", 0, 0, 0.0749], ["S", "2a", 0, 0, 0.2751], ["S", "2b", "1/3", "2/3", 0.1752], ["S", "2b", "1/3", "2/3", 0.475], ["S", "2b", "1/3", "2/3", 0.8751]], "relaxed_in": "r²SCAN", "starting_structure": "a measured one from the Crystallography Open Database"}, "ground_state": {"method": "r²SCAN", "program": "our DFT code", "energy_above_hull_meV_per_atom": 0, "magnetic_order": "none"}, "notes_on_the_results": {"notes": ["Charges from +1 to −1 were calculated, in a supercell of 180 atoms whose images lie 11.4 Å apart. There, at one mean-value k-point, away from Γ, VASP relaxed twelve defect structures with PBEsol, and then, with r²SCAN, the best at each charge that the defect held. A relaxation stops, often at its first step in the second functional, once it is predicted to gain under 4 meV more in the first or 8 meV in the second, and that gain is counted. One that runs out of steps may have up to 50 meV left. The size correction (after Kumagai and Oba) uses a static permittivity of 8.5 to 8.6 by axis. Of three sites it is on the one that is lowest at a charge of −1, by 0.00 and 0.02 eV in PBEsol. Its other charges were started only there, and on another site its levels may differ. Of the five sites that S has, only three were calculated.", "VASP then ran HSE06 on three of the defect's structures and on the perfect cell, with the atoms held. Those are the states that were stable in r²SCAN or might become so, and the hybrid hasn't tested any other charge. The valence-band top is the perfect cell's highest level, moved by r²SCAN's step from its k-point to the true top, and the gap of 3.4 eV is HSE06's by our DFT code.", "As the Fermi level rises through the gap, the defect's charge goes from +1 to −1. (+1/−1) lies 0.25 eV above the valence-band top and 3.13 eV below the conduction-band bottom. It takes more than one electron at once, but there the charge 0 lies 0.00 eV higher, so near that a negative U isn't shown.", "Counting from the valence-band top, the study from r²SCAN's energies, in the same gap, has (+1/0) not settled; (0/−1) not settled. Not all of that study's levels are settled.", "At a charge of −1, it has 4 Zn at 1.96 Å, where S had 4 Zn at 2.33 Å. At a charge of +1, it has 1 S at 1.83 Å and 3 Zn at 2.01 to 2.05 Å, where S had 4 Zn at 2.33 Å (of which 1 Zn is now 3.86 Å away), and lies 1.1 Å off the site, and one S atom has moved 1.0 Å towards the defect's site.", "HSE06 often makes so wide a gap too narrow, by a few tenths of an eV or, in the widest, by over 2 eV, so levels may lie further from one edge or both than is given, and one just inside the true gap may be missed.", "Another form of this crystal is 1 meV per atom lower, so this one may be unstable to a distortion that this supercell can't hold."]}, "run_times": {"this_property": ["Our DFT code, r²SCAN single point (20 atoms, 36 k-points): 9 s on 4 vCPUs (AMD EPYC).", "Our DFT code, HSE06 single point (20 atoms, 36 k-points): 36 s on 16 vCPUs (AMD EPYC).", "Our DFT code, r²SCAN single point with band energies (20 atoms, 64 k-points, bands at 4 k-points): 15 s on 4 vCPUs (AMD EPYC).", "Our DFT code, r²SCAN DFPT Γ-point phonons, permittivity and Born charges with their ground state (20 atoms, 49 k-points, further k-points of its own for the field's response): 92 s on 16 vCPUs (AMD EPYC).", "pydefect, finite-size charge corrections, 18 runs: 2 to 5 s each on 4 vCPUs, summing to 62 s.", "Its runs, timed or not, include those on the perfect crystal, and the semilocal search for the defect's structures."]}}